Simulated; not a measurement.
{"formula": "SbAsTe3", "space_group": "C2/m", "property": "band gap under pressure", "method": {"name": "r²SCAN+rVV10, from cells of slightly less and more volume with the shape and atoms relaxed, at 0 K", "program": "dft", "known_error": "In our tests of r²SCAN on nine mostly stiff crystals without moments, the gap's dE/d ln V was on average 1.0 eV from the measured one and its dE/dP 7 meV per GPa, though a soft crystal's error per GPa can be many times that."}, "notes": ["Its molecules, chains or layers are only weakly bound to one another, so the modulus, and any slope per GPa, is rough.", "The remaining notes are on the crystal's structure and ground state.", "The ground state's two gaps alone don't show whether spin–orbit coupling has inverted the bands.", "Without spin–orbit coupling, a narrow gap in r²SCAN+rVV10 of a compound of Sb, Te, Hg or Tl can be too wide as well as too narrow.", "With spin–orbit coupling a gap in r²SCAN+rVV10 is usually too narrow, unless the bands are inverted, so it needn't be nearer the real one than the gap without."], "caution": "Some of these results are doubtful; see the notes after them.", "structure": {"cell": {"a": 14.746, "b": 4.151, "c": 10.344, "beta": 96.66}, "sites": [["Sb", "4i", 0.1984, 0, 0.1413], ["As", "4i", 0.3795, 0, 0.5556], ["Te", "4i", 0.0323, 0, 0.3021], ["Te", "4i", 0.2201, 0, 0.6518], ["Te", "4i", 0.381, 0, 0.0456]], "relaxed_in": "r²SCAN+rVV10", "starting_structure": "a calculated one, made by putting other elements into a structure from the Materials Project or the Crystallography Open Database and relaxing it with the learned potential PET-OMat"}, "values": {"gap_slope_with_pressure_meV_per_GPa": -164, "gap_slope_with_log_volume_eV": 3.75, "least_direct_gap_slope_with_log_volume_eV": 0.4, "hydrostatic_bulk_modulus_GPa": 22.9}, "ground_state": {"method": "r²SCAN+rVV10", "program": "dft", "energy_above_hull_meV_per_atom": 16, "band_gap_eV": 0.26, "band_gap_with_spin_orbit_eV": 0.15, "magnetic_order": "none"}, "notes_on_the_results": {"notes": ["With 1% less and more volume (steps of 0.01 in ln V), and the shape and atoms relaxed, the pressure changes by +0.24 and −0.22 GPa, which is a bulk modulus of 22.9 GPa. Each 1% of volume changes a by 0.50%, b by 0.11% and c by 0.38%, and the angles too.", "The r²SCAN+rVV10 gap changes by −37 meV when squeezed and by +38 meV when stretched, so dE/d ln V is 3.75 eV and dE/dP is −163.9 meV per GPa.", "The least direct gap changes by −4 meV when squeezed and by +4 meV when stretched, so its dE/d ln V is 0.40 eV and its dE/dP is −17.5 meV per GPa.", "A slope of under 1 eV in the volume is within the method's error, so even its sign is unsure.", "Spin–orbit coupling may invert the bands, and these values, which leave it out, could then be far off.", "The remaining notes are on the crystal's structure and ground state.", "Another structure of this formula, one from Alexandria in space group Pnma, lies 6 meV per atom below the crystal."]}, "run_times": {"this_property": ["r²SCAN+rVV10 relaxation in a fixed cell, 9 runs (10 atoms, 120 k-points): from 7 s (1 step) to 25 s (7 steps) on 16 vCPUs (AMD EPYC), summing to 2.3 min.", "r²SCAN+rVV10 single point with band energies, 3 runs (10 atoms, 96 k-points, bands at 142 k-points): 13 to 14 s each on 16 vCPUs (AMD EPYC), summing to 41 s.", "Together these used 48 vCPU-minutes."]}}